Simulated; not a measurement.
{"formula": "C2H2F3NO", "space_group": "P2_12_12_1", "property": "Bader charges", "method": {"name": "r²SCAN+rVV10, with Bader's analysis of the density", "program": "our DFT code", "known_error": "In our tests on over 100 crystals, our DFT code's and VASP's mean charges of an element differed by 0.01 e in the median, and by about 0.3 e at most, in perchlorates, where our DFT code's match a calculation with all the electrons."}, "notes": ["Sites are numbered by element in the order of the structure's list, and are given only where an element's atoms differ by 0.05 e or more.", "A Bader charge is not an oxidation state: in a salt it's usually smaller, and in an alloy it also counts how the atoms share the space.", "Our own script averages the atoms' charges, and gives any maximum of the density on a bond between two like atoms of a non-metal or metalloid to those atoms.", "The remaining notes are on the crystal's structure and ground state.", "In a crystal of molecules, the gap in r²SCAN+rVV10 was typically 35 to 45% narrower than by G₀W₀ in our tests."], "structure": {"cell": {"a": 4.46, "b": 5.735, "c": 14.247}, "sites": [["C", "4a", 0.1782, 0.0293, 0.0704], ["C", "4a", 0.2169, 0.6726, 0.1603], ["H", "4a", 0.074, 0.621, 0.8902], ["H", "4a", 0.1856, 0.8335, 0.5378], ["O", "4a", 0.0959, 0.5301, 0.4329], ["N", "4a", 0.1547, 0.1372, 0.6127], ["F", "4a", 0.0285, 0.55, 0.1057], ["F", "4a", 0.0581, 0.7387, 0.2359], ["F", "4a", 0.0652, 0.4707, 0.689]], "relaxed_in": "r²SCAN+rVV10", "starting_structure": "a measured one from the Crystallography Open Database"}, "values": {"mean_charges_e": {"C": 1.92, "H": 0.34, "O": -1.24, "N": -1.28, "F": -0.67}, "charges_of_unlike_sites_e": {"C1": 1.53, "C2": 2.32, "H1": 0.54, "H2": 0.14}, "mean_basin_volumes_Å3": {"C": 4.4, "H": 3.9, "O": 17.0, "N": 13.6, "F": 14.4}}, "ground_state": {"method": "r²SCAN+rVV10", "program": "our DFT code", "energy_above_hull_meV_per_atom": 146, "magnetic_order": "none"}, "notes_on_the_results": {"notes": ["The remaining notes are on the crystal's structure and ground state.", "Its volume ends 9% smaller than in the measured structure from which it began. The calculation leaves out thermal and zero-point expansion."]}, "run_times": {"this_property": ["Our DFT code, r²SCAN+rVV10 single point with Bader charges (36 atoms, 100 k-points): 29 s on 16 vCPUs (Intel Xeon)."]}}